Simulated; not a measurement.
{"formula": "Sc6Ge2PS3", "space_group": "C2/m", "property": "Bader charges", "method": {"name": "r²SCAN, with Bader's analysis of the density", "program": "our DFT code", "known_error": "In our tests on over 100 crystals, our DFT code's and VASP's mean charges of an element differed by 0.01 e in the median, and by about 0.3 e at most, in perchlorates, where our DFT code's match a calculation with all the electrons."}, "notes": ["Sites are numbered by element in the order of the structure's list, and are given only where an element's atoms differ by 0.05 e or more.", "A Bader charge is not an oxidation state: in a salt it's usually smaller, and in an alloy it also counts how the atoms share the space.", "Our own script averages the atoms' charges, and gives any maximum of the density on a bond between two like atoms of a non-metal or metalloid to those atoms.", "Electrons between the atoms, as in an electride, count as an atom's unless the density has a maximum there."], "values": {"mean_charges_e": {"Sc": 1.65, "Ge": -1.81, "P": -1.83, "S": -1.49}, "charges_of_unlike_sites_e": {"Sc1": 1.65, "Sc2": 1.63, "Sc3": 1.68}, "mean_basin_volumes_Å3": {"Sc": 11.0, "Ge": 28.9, "P": 27.3, "S": 26.1}}, "structure": {"cell": {"a": 16.5, "b": 3.769, "c": 7.584, "beta": 103.65}, "sites": [["Sc", "4i", 0.1643, 0, 0.0839], ["Sc", "4i", 0.1657, 0, 0.5831], ["Sc", "4i", 0.4983, 0, 0.756], ["Ge", "4i", 0.3331, 0, 0.6667], ["P", "2a", 0, 0, 0], ["S", "2c", 0, 0, 0.5], ["S", "4i", 0.3345, 0, 0.1653]], "relaxed_in": "r²SCAN", "starting_structure": "a calculated one from the Alexandria database"}, "ground_state": {"method": "r²SCAN", "program": "our DFT code", "energy_above_hull_meV_per_atom": 11, "magnetic_order": "none"}, "run_times": {"this_property": ["Our DFT code, r²SCAN single point with Bader charges (12 atoms, 450 k-points): 20 s on 16 vCPUs (AMD EPYC)."]}}